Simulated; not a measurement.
{"formula": "Ca3CuGa3Ge2", "space_group": "P-62m", "property": "electric field gradients and quadrupole couplings", "method": {"name": "r²SCAN", "program": "dft", "known_error": "In our tests on 74 crystals, 83 quadrupole couplings of various elements lay typically 10% from the measured ones, and within 25% four times in five, though small ones can be far off."}, "notes": ["The gradients are for atoms at rest. Vzz is the tensor's principal value of largest size. A coupling is the size of eQVzz/h, for the isotope's tabulated quadrupole moment Q (Stone, IAEA, INDC(NDS)-0833, 2021)."], "caution": "Some of these results are doubtful; see the notes after them.", "structure": {"cell": {"a": 6.976, "c": 4.302}, "sites": [["Ca", "3f", 0.4172, 0, 0], ["Cu", "1a", 0, 0, 0], ["Ga", "3g", 0.7664, 0, 0.5], ["Ge", "2d", "1/3", "2/3", 0.5]], "relaxed_in": "r²SCAN", "starting_structure": "a calculated one from the Alexandria database"}, "values": {"sites": {"Ca": {"Vzz_1e21_V_per_m2": -1.16, "asymmetry": 0.9, "isotope": "43Ca", "quadrupole_coupling_size_MHz": 1.15, "highest_NQR_line_MHz": 0.225}, "Cu": {"Vzz_1e21_V_per_m2": 0.46, "asymmetry": 0.0, "Vzz_axis": "along c", "isotope": "63Cu", "quadrupole_coupling_size_MHz": 2.43, "highest_NQR_line_MHz": 1.22}, "Ga": {"Vzz_1e21_V_per_m2": -4.94, "asymmetry": 0.01, "isotope": "69Ga", "quadrupole_coupling_size_MHz": 20.4, "highest_NQR_line_MHz": 10.2}, "Ge": {"Vzz_1e21_V_per_m2": -16.7, "asymmetry": 0.0, "isotope": "73Ge", "quadrupole_coupling_size_MHz": 79.3, "highest_NQR_line_MHz": 13.2}}}, "ground_state": {"method": "r²SCAN", "program": "dft", "energy_above_hull_meV_per_atom": 48, "magnetic_order": "none"}, "notes_on_the_results": {"notes": ["By Löwdin's projections, Cu's d orbitals hold 9.69 electrons, and dxy + dx²−y² − (dxz + dyz)/2 − dz² is +0.06, with z along the axis of Vzz. These counts move charge from anions to cations, so they compare only between sites with like neighbours, and to about 0.03 electron. A positive imbalance makes Vzz more positive, but uneven p orbitals, which aren't counted, often outweigh it.", "At Ca, Ga and Ge, a coarser mesh of k-points may change the gradient by up to a quarter, or by 0.04 × 10²¹ V/m² where it is small.", "Where the asymmetry is near 1, Vzz's sign and axis say little."]}, "run_times": {"this_property": ["r²SCAN single point with electric field gradients (9 atoms, 2,736 k-points): 19 s on 16 vCPUs (AMD EPYC).", "r²SCAN single point with electric field gradients (9 atoms, 1,215 k-points): 36 s on 4 vCPUs (AMD EPYC).", "r²SCAN single point (9 atoms, 588 k-points): 35 s on 4 vCPUs (AMD EPYC).", "Together these used 9.8 vCPU-minutes."]}}